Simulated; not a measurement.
{"material": "amorphous SiO₂/largely crystalline HfO₂ with an oxide layer of 50% Eu and 50% La", "family": "dipole layers between amorphous silica and largely crystalline hafnia", "design": {"dopant": "La", "codopant": "Eu", "share": 50}, "added_cations_1e14_per_cm2": {"Eu": 3.63, "La": 3.63}, "method": "Learned potentials made this structure. NEP89 quenched the two films, and PET-MAD relaxed them, and then, with every mass set to 25 u, melted the middle of the stack at 5000 K, held it at 3200 K for 4.5 ps, cooled it to 1400 K in 9 ps and then to 100 K, and relaxed it. r²SCAN in VASP at 420 eV (PAW, Γ point, dipole correction) then relaxed it for up to 12 steps, towards 0.12 eV/Å. Atoms tagged 0 stayed where the potentials put them, and those tagged 2 moved as one body. A threshold shift is the vacuum step of a blank, which is the same stack with a layer of HfO₂, less this stack's. The learned potential is poor for open 4f shells, so it melted Y in place of Eu, and only the DFT relaxation tells the two apart. There Eu is trivalent, with its 4f electrons held in the core, so their levels are left out of the gap. Our DFT code has no PAW file of Eu, Gd or Yb with 4f in the core, so VASP calculated these cells. The undoped ones are our DFT code's.", "check_against_measurements": "This method missed its check: for six elements, differences between mean shifts were 0.32 V off, where 0.25 was allowed and predicting no change gives 0.44. That supports a large change's direction, and not its size. The other quantities are unchecked. No measured shift was compared for Eu.", "limits": "There is no silicon channel, gate metal or fixed charge, and the layer was put at the interface by hand. The potentials have no explicit long-range electrostatics. PET-MAD's energies favour large dipoles more than r²SCAN's do, so it probably exaggerates differences between layers. The slab's free faces can set its gap. The melt's height is fixed by an assumed volume for each oxide, which the added thickness mostly repeats.", "note": "This is one small glass. Its step scatters from glass to glass by 0.6 to 1.2 V, depending on the layer, so only the mean of many is a prediction. A state's shares are of its weight inside VASP's PAW spheres, and another division would give other shares.", "zero_of_the_shifts": "The blank only adds HfO₂ to HfO₂, which should shift nothing, yet its vacuum step lies 0.26 ± 0.05 V from that of the stack with no layer, for an unknown cause. So the zero of these shifts is unsure by about that much, and those from the blank were mostly more negative than the measured ones.", "threshold_shift_of_all_cells_V": {"mean": -0.536, "standard_error": 0.068, "cells": 127, "mean_from_the_stack_with_no_layer": -0.275}, "r2SCAN": {"vacuum_step_hafnia_less_silica_eV": 0.317, "slab_gap_eV": 3.705, "highest_filled_state_shares": {"O": 0.92, "Si": 0.0, "Hf": 0.03, "Eu": 0.04, "La": 0.01}, "lowest_empty_state_shares": {"O": 0.48, "Si": 0.28, "Hf": 0.08, "Eu": 0.03, "La": 0.13}, "threshold_shift_V": -1.957, "largest_force_left_eV_per_angstrom": 0.369, "dopants": {"Eu": {"effective_coordination_number": 5.89, "oxygen_bond_angstrom": 2.321, "share_of_its_oxygens_on_Si": 0.21, "share_of_its_oxygens_on_Hf": 0.92}, "La": {"effective_coordination_number": 4.62, "oxygen_bond_angstrom": 2.376, "share_of_its_oxygens_on_Si": 0.39, "share_of_its_oxygens_on_Hf": 0.72}}, "Si_O_Si_bridges": 42, "oxygens_on_one_Si": 12, "O_O_bonds": 0}, "HSE06_on_that_structure": {"slab_gap_eV": 4.697}, "structure_from_the_learned_potentials": {"cell_angstrom": [10.5, 10.5, 29.0], "elements": "O O Si O Si O Si O O O O Si O Si O O Si O O O O O O Si O O O O Si O O O Si Si Si O O Si O O Si O Si O O Si Si O O Si O Si Si O Si Si O O O O O O O O O O O Si O O Si Si O O Hf Hf O O O Hf Hf O O O O Hf Hf O Hf O Hf Hf O O O O O O O Hf Hf O O O O O O O O O Hf Hf O O O Hf Hf O O Hf O Hf O O O O Hf O Hf Hf O Hf Hf O O O O O Hf O Hf O O O Eu O O La Eu O O O O O O O Eu La O La La Eu O O", "tags": "00001100111011010101000000110000100001011011001110101111010001100100101011122122111212212221211121221111211112211212122221222111222112221212122111111111111111111111", "positions_angstrom": [[2.664, 7.051, 7.259], [5.564, 3.476, 7.731], [6.219, 0.589, 6.761], [2.446, 10.055, 8.671], [5.001, 2.408, 11.052], [7.659, 10.276, 10.288], [6.163, 3.412, 6.23], [1.375, 8.033, 5.226], [10.268, 7.986, 12.137], [6.694, 6.559, 9.843], [2.778, 6.601, 13.339], [8.824, 4.387, 7.048], [6.109, 3.071, 12.055], [6.872, 9.628, 11.577], [7.292, 1.156, 7.873], [5.151, 6.537, 12.07], [5.41, 6.345, 5.737], [4.111, 7.082, 9.626], [6.736, 7.254, 5.427], [0.098, 9.656, 10.028], [0.376, 8.959, 7.478], [8.032, 5.595, 7.728], [9.531, 3.603, 8.288], [0.558, 3.048, 8.31], [3.46, 4.846, 8.309], [6.916, 9.828, 6.026], [3.782, 1.642, 11.762], [5.664, 1.377, 9.974], [0.179, 8.973, 5.88], [4.008, 6.889, 5.043], [3.392, 2.081, 8.331], [5.607, 4.732, 5.413], [4.296, 7.091, 13.398], [7.649, 8.38, 6.218], [3.836, 6.4, 8.186], [9.908, 4.815, 5.908], [5.872, 1.86, 5.764], [7.738, 2.899, 11.812], [5.21, 6.528, 7.335], [1.263, 7.668, 9.707], [2.048, 5.365, 14.173], [7.77, 8.082, 7.829], [5.408, 7.205, 10.594], [9.186, 7.186, 9.797], [9.162, 8.438, 5.581], [3.307, 0.58, 7.708], [7.929, 6.817, 8.813], [0.376, 1.789, 13.095], [1.242, 5.92, 15.447], [0.934, 4.253, 5.802], [4.36, 8.704, 13.518], [4.21, 3.451, 8.594], [7.214, 1.149, 9.52], [7.831, 8.667, 12.443], [1.163, 9.078, 8.852], [9.116, 8.15, 13.341], [0.987, 2.714, 5.181], [4.463, 3.629, 10.177], [1.383, 4.032, 7.332], [1.86, 5.415, 5.169], [4.829, 0.07, 7.457], [1.042, 2.868, 9.811], [8.02, 2.34, 10.301], [2.594, 0.757, 6.253], [7.766, 3.491, 6.249], [8.511, 4.282, 12.167], [0.278, 0.039, 5.373], [2.464, 6.873, 5.639], [8.746, 6.757, 14.067], [0.528, 1.597, 7.562], [10.357, 8.02, 10.542], [1.073, 1.298, 6.032], [5.109, 6.666, 14.725], [5.006, 4.362, 17.734], [8.945, 5.352, 19.785], [2.509, 8.641, 23.537], [1.039, 8.644, 22.143], [6.807, 9.805, 15.889], [9.009, 8.652, 21.936], [2.511, 1.639, 23.536], [9.875, 8.472, 19.312], [10.202, 10.349, 20.267], [2.724, 10.392, 19.892], [1.363, 10.392, 23.957], [0.981, 4.69, 13.129], [2.51, 5.137, 23.534], [10.427, 3.39, 22.421], [1.157, 2.258, 15.904], [7.764, 5.143, 23.521], [3.808, 6.89, 23.906], [5.173, 6.892, 22.431], [1.738, 0.175, 18.063], [3.807, 10.39, 23.912], [7.391, 5.646, 16.305], [0.12, 10.24, 16.936], [6.982, 4.881, 19.353], [9.01, 1.642, 21.939], [8.233, 9.876, 18.606], [1.042, 5.14, 22.138], [5.171, 10.391, 22.433], [9.927, 2.644, 16.819], [8.171, 2.378, 18.166], [5.454, 0.052, 20.311], [10.44, 6.757, 20.276], [3.756, 8.645, 21.951], [4.768, 3.292, 20.319], [8.149, 7.275, 19.555], [9.468, 7.923, 17.313], [2.177, 10.386, 13.091], [6.285, 8.643, 22.137], [5.174, 3.39, 22.43], [4.117, 0.128, 13.137], [9.83, 3.45, 20.344], [6.287, 1.64, 22.144], [0.354, 1.801, 18.492], [10.428, 6.892, 22.419], [3.176, 8.165, 19.712], [9.06, 6.895, 23.889], [6.617, 10.389, 23.955], [7.762, 8.643, 23.522], [9.013, 5.144, 21.936], [4.741, 5.17, 19.582], [1.363, 3.392, 23.957], [9.058, 10.394, 23.899], [3.759, 1.638, 21.95], [3.098, 6.238, 19.235], [9.985, 3.501, 13.424], [6.35, 3.129, 15.666], [7.765, 1.64, 23.526], [10.425, 10.394, 22.424], [3.807, 3.387, 23.906], [4.065, 1.378, 19.903], [9.284, 1.631, 19.724], [6.287, 5.143, 22.136], [6.618, 3.395, 23.952], [1.366, 6.889, 23.952], [5.233, 7.024, 20.362], [9.058, 3.393, 23.892], [8.72, 9.688, 16.627], [3.759, 5.138, 21.95], [7.025, 4.093, 17.465], [1.041, 1.643, 22.142], [6.619, 6.893, 23.95], [3.301, 1.681, 18.102], [9.705, 6.128, 16.116], [4.642, 0.923, 14.811], [4.584, 8.672, 18.391], [6.812, 5.202, 14.228], [6.538, 8.704, 19.669], [9.574, 9.227, 14.472], [3.224, 4.311, 14.533], [8.918, 1.195, 15.786], [1.426, 8.626, 18.751], [6.18, 0.199, 12.575], [8.257, 1.999, 13.042], [9.392, 4.661, 17.851], [6.961, 1.22, 14.688], [1.351, 1.162, 11.226], [9.345, 3.934, 15.23], [3.74, 2.896, 16.131], [4.617, 8.938, 16.105], [0.842, 0.292, 14.85], [2.642, 10.139, 16.314], [5.656, 8.777, 10.891]]}, "structure_after_r2SCAN": {"cell_angstrom": [10.5, 10.5, 29.0], "elements": "O O Si O Si O Si O O O O Si O Si O O Si O O O O O O Si O O O O Si O O O Si Si Si O O Si O O Si O Si O O Si Si O O Si O Si Si O Si Si O O O O O O O O O O O Si O O Si Si O O Hf Hf O O O Hf Hf O O O O Hf Hf O Hf O Hf Hf O O O O O O O Hf Hf O O O O O O O O O Hf Hf O O O Hf Hf O O Hf O Hf O O O O Hf O Hf Hf O Hf Hf O O O O O Hf O Hf O O O Eu O O La Eu O O O O O O O Eu La O La La Eu O O", "tags": "00001100111011010101000000110000100001011011001110101111010001100100101011122122111212212221211121221111211112211212122221222111222112221212122111111111111111111111", "positions_angstrom": [[2.664, 7.051, 7.259], [5.564, 3.476, 7.731], [6.219, 0.589, 6.761], [2.446, 10.055, 8.671], [5.099, 2.395, 11.046], [7.756, 10.224, 10.217], [6.163, 3.412, 6.23], [1.375, 8.033, 5.226], [10.402, 7.765, 12.093], [6.726, 6.49, 9.794], [2.921, 6.455, 13.285], [8.824, 4.387, 7.048], [6.257, 3.034, 12.006], [7.012, 9.514, 11.498], [7.292, 1.156, 7.873], [5.257, 6.415, 11.992], [5.41, 6.345, 5.737], [4.136, 7.083, 9.614], [6.736, 7.254, 5.427], [0.16, 9.553, 10.047], [0.376, 8.959, 7.478], [8.032, 5.595, 7.728], [9.531, 3.603, 8.288], [0.558, 3.048, 8.31], [3.46, 4.846, 8.309], [6.916, 9.828, 6.026], [3.934, 1.597, 11.794], [5.718, 1.337, 9.963], [0.179, 8.973, 5.88], [4.008, 6.889, 5.043], [3.392, 2.081, 8.331], [5.607, 4.732, 5.413], [4.437, 6.946, 13.336], [7.649, 8.38, 6.218], [3.836, 6.4, 8.186], [9.908, 4.815, 5.908], [5.872, 1.86, 5.764], [7.879, 2.855, 11.717], [5.21, 6.528, 7.335], [1.324, 7.58, 9.618], [2.293, 5.11, 14.031], [7.77, 8.082, 7.829], [5.461, 7.146, 10.556], [9.242, 7.134, 9.745], [9.162, 8.438, 5.581], [3.307, 0.58, 7.708], [7.96, 6.808, 8.802], [0.536, 1.629, 12.975], [1.499, 5.56, 15.356], [0.934, 4.253, 5.802], [4.54, 8.555, 13.425], [4.21, 3.451, 8.594], [7.262, 1.104, 9.501], [7.978, 8.52, 12.317], [1.193, 9.026, 8.837], [9.212, 7.933, 13.255], [0.987, 2.714, 5.181], [4.509, 3.6, 10.172], [1.383, 4.032, 7.332], [1.86, 5.415, 5.169], [4.829, 0.07, 7.457], [1.042, 2.85, 9.804], [8.084, 2.319, 10.194], [2.594, 0.757, 6.253], [7.766, 3.491, 6.249], [8.669, 4.215, 12.077], [0.278, 0.039, 5.373], [2.464, 6.873, 5.639], [8.842, 6.523, 13.938], [0.528, 1.597, 7.562], [10.445, 7.899, 10.51], [1.073, 1.298, 6.032], [5.259, 6.513, 14.655], [5.237, 4.028, 17.621], [9.28, 4.953, 19.626], [2.865, 8.237, 23.328], [1.394, 8.24, 21.935], [7.064, 9.615, 15.883], [9.365, 8.248, 21.728], [2.866, 1.235, 23.328], [10.196, 8.11, 19.221], [10.604, 9.99, 20.085], [3.056, 9.997, 19.721], [1.719, 9.988, 23.749], [1.221, 4.475, 12.962], [2.866, 4.733, 23.326], [10.782, 2.986, 22.212], [1.441, 2.041, 15.785], [8.119, 4.739, 23.312], [4.164, 6.486, 23.698], [5.528, 6.488, 22.222], [2.0, -0.18, 17.936], [4.162, 9.986, 23.703], [7.608, 5.348, 16.253], [0.409, 9.896, 16.807], [7.3, 4.526, 19.208], [9.365, 1.238, 21.73], [8.579, 9.714, 18.571], [1.397, 4.736, 21.929], [5.526, 9.987, 22.225], [10.223, 2.448, 16.711], [8.446, 2.086, 17.986], [5.771, -0.319, 20.117], [10.784, 6.363, 20.09], [4.111, 8.241, 21.742], [5.126, 2.876, 20.127], [8.503, 6.886, 19.402], [9.649, 7.705, 17.234], [2.382, 10.216, 12.884], [6.641, 8.239, 21.929], [5.53, 2.987, 22.222], [4.308, -0.029, 13.04], [10.131, 3.045, 20.143], [6.643, 1.236, 21.936], [0.603, 1.44, 18.299], [10.784, 6.488, 22.211], [3.431, 7.787, 19.565], [9.416, 6.491, 23.68], [6.973, 9.986, 23.747], [8.118, 8.239, 23.314], [9.369, 4.74, 21.727], [4.98, 4.792, 19.483], [1.718, 2.988, 23.749], [9.414, 9.99, 23.691], [4.115, 1.234, 21.742], [3.348, 5.856, 19.141], [10.172, 3.36, 13.261], [6.564, 2.915, 15.521], [8.12, 1.236, 23.318], [10.78, 9.99, 22.215], [4.163, 2.983, 23.698], [4.38, 0.993, 19.719], [9.561, 1.209, 19.534], [6.643, 4.739, 21.928], [6.974, 2.991, 23.743], [1.721, 6.485, 23.744], [5.538, 6.617, 20.175], [9.414, 2.989, 23.683], [8.985, 9.49, 16.584], [4.115, 4.734, 21.742], [7.245, 3.763, 17.36], [1.397, 1.239, 21.933], [6.975, 6.49, 23.742], [3.551, 1.326, 17.951], [9.932, 5.906, 15.998], [4.821, 0.73, 14.717], [4.818, 8.274, 18.226], [6.918, 4.978, 14.185], [6.834, 8.302, 19.436], [9.679, 8.975, 14.401], [3.528, 4.091, 14.306], [9.268, 0.946, 15.661], [1.702, 8.257, 18.59], [6.353, 0.095, 12.499], [8.457, 1.883, 12.859], [9.752, 4.336, 17.683], [7.232, 1.008, 14.596], [1.569, 1.08, 11.145], [9.568, 3.673, 15.069], [3.903, 2.672, 16.025], [4.871, 8.738, 15.998], [1.006, 0.037, 14.708], [2.872, 9.836, 16.167], [5.753, 8.714, 10.825]]}, "run_times": ["melt and quench of 2 cells with the learned potential PET-MAD, 64 runs (164 atoms): 2,066 to 4,894 s each on 4 vCPUs (AMD EPYC, Intel Xeon).", "r²SCAN relaxation in VASP, 127 runs (164 atoms): 2,316 to 6,812 s each on 16 vCPUs (AMD EPYC, Intel Xeon).", "HSE06 single point in VASP, 4 runs (164 atoms): 1,960 to 2,099 s each on 16 vCPUs (AMD EPYC)."]}